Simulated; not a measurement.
{"formula": "Lu4PuN5", "space_group": "I4/mmm", "property": "plasma frequency and Fermi velocity", "method": {"name": "r²SCAN", "program": "The DFT code and BoltzTraP2 26.3.1", "known_error": "In our tests on 28 metals, its plasma frequencies missed the measured ones by 13% in the median and were mostly too high, most of all in the magnets Fe and FeSn, at 1.7 and 2.6 times the measured."}, "notes": ["BoltzTraP2 interpolated the bands from 962 irreducible k-points. The sums over the Fermi surface are at 300 K, without spin–orbit coupling, averaged over magnetic domains. The plasma frequency is Drude's, unscreened. All electrons are taken to have one mean free path λ, which isn't calculated. Correlations that make electrons heavier are left out.", "In reality an actinide's 5f bands are much changed by spin–orbit coupling and by correlation, which are left out, so these figures are only a rough guide wherever those bands reach the Fermi level.", "These are the figures of the magnetic order that is given, and can change much with that order.", "The remaining notes are on the crystal's structure and ground state.", "A partly filled 5f shell has several states in r²SCAN, and a calculation can end in one that is up to 0.1 eV per atom above the lowest, with another gap and another ranking of the magnetic orders. In our tests, r²SCAN's volumes for metals with moments on plutonium ran from 6% too small to 10% too large.", "The ground state's moments on plutonium are the spins alone, without the orbital moments that spin–orbit coupling brings. The real moments on plutonium, and their order, may be quite different, and in many such metals they vanish.", "DFT can miss strong correlation in the 5f bands of plutonium, so the real states at the Fermi level may be quite different.", "r²SCAN can give a metal moments that are too large, or that the real one lacks, and can choose the wrong order."], "caution": "Some of these results are doubtful; see the notes after them.", "structure": {"cell": {"a": 3.383, "c": 23.933}, "sites": [["Lu", "4e", 0, 0, 0.201], ["Lu", "4e", 0, 0, 0.3965], ["Pu", "2a", 0, 0, 0], ["N", "2b", 0, 0, 0.5], ["N", "4e", 0, 0, 0.1026], ["N", "4e", 0, 0, 0.2995]], "relaxed_in": "r²SCAN", "starting_structure": "a calculated one, made by putting other elements into a structure from the Materials Project or the Crystallography Open Database and relaxing it with the learned potential PET-OMat"}, "values": {"plasma_frequency_eV": 1.1, "rms_fermi_velocity_1e5_m_per_s": 3.9, "resistivity_times_mean_free_path_1e-16_ohm_m2": 180, "lowest_plasma_frequency_eV": 0.32, "highest_plasma_frequency_eV": 1.32, "resistivity_times_mean_free_path_along_best_axis_1e-16_ohm_m2": 126, "resistivity_times_mean_free_path_along_worst_axis_1e-16_ohm_m2": null}, "ground_state": {"method": "r²SCAN", "program": "dft", "energy_above_hull_meV_per_atom": 19, "magnetic_order": "antiferromagnetic"}, "notes_on_the_results": {"notes": ["The plasma frequency is 1.32 eV in the ab plane and 0.32 along c, with a root mean square of 1.10. On their own k-mesh, these sums have 0.041 states per eV and atom at the Fermi level.", "The resistivity times λ is 126 × 10⁻¹⁶ Ω m² in the ab plane and 1200 along c, with a harmonic mean of 180. A product of over 999 isn't given as a value, since it is only rough, and the k-mesh's noise can make it far too low.", "In this method it has few carriers, whose number rests on a slight overlap of the bands, so these figures are only rough.", "The remaining notes are on the crystal's structure and ground state.", "A distortion to a lower symmetry strains the crystal by up to 0.2%, which is averaged out in the structure that is given.", "The ground state's bands, in r²SCAN, touch or overlap only slightly, and that functional can close a real gap.", "Spin–orbit coupling takes the ground state's density of states at the Fermi level from 0.05 to 0.13 per eV per atom."]}, "run_times": {"this_property": ["r²SCAN single point with band energies, 15 runs (20 atoms, 432 k-points, spin-polarised): from 3.0 min (bands at 200 k-points) to 5.5 min (bands at 160 k-points) on 16 vCPUs (Intel Xeon), summing to 60 min.", "BoltzTraP2, band interpolation and Boltzmann transport, 4 runs (20 atoms): from 4 s (14 bands, 73 irreducible k-points) to 9 s (16 bands, 400 irreducible k-points) on 4 vCPUs (AMD EPYC), summing to 25 s.", "Together these used 16 vCPU-hours."]}}